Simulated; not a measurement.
{"formula": "BaCeBS4", "space_group": "P2_1/m", "property": "altermagnetism and spin splitting", "method": {"name": "r²SCAN", "program": "dft", "known_error": "Its classing of a given order agreed with a second analysis for all 137 antiferromagnets in our tests, so it is as sure as the calculated order and structure."}, "notes": ["In the calculated order, spins are opposed in half of the Ce–Ce pairs at 4.13 Å and in half at 4.94 Å. The real crystal's pattern can be another.", "The remaining notes are on the crystal's structure and ground state.", "r²SCAN leaves the 4f electron of trivalent Ce at the Fermi level, which can make an insulator a metal. A partly filled 4f shell has several states in r²SCAN, and a calculation can end in one that is up to 0.1 eV per atom above the lowest.", "r²SCAN can choose the wrong magnetic order, or give one to a crystal that really has none."], "caution": "The crystal's structure or ground state is in some doubt; see the notes after the results.", "values": {"is_altermagnet": false, "largest_spin_moment_within_a_sphere_μB": 0.99}, "structure": {"cell": {"a": 6.126, "b": 6.461, "c": 8.583, "beta": 108.95}, "sites": [["Ba", "2e", 0.2047, 0.25, 0.4214], ["Ce", "2e", 0.2779, 0.25, 0.9534], ["B", "2e", 0.6984, 0.25, 0.802], ["S", "2e", 0.8634, 0.25, 0.0411], ["S", "2e", 0.8941, 0.25, 0.6622], ["S", "4f", 0.5017, 0.0088, 0.756]], "relaxed_in": "r²SCAN", "starting_structure": "a calculated one from the Alexandria database"}, "ground_state": {"method": "r²SCAN", "program": "dft", "energy_above_hull_meV_per_atom": 3, "magnetic_order": "antiferromagnetic"}, "notes_on_the_results": {"notes": ["It isn't an altermagnet, since a translation takes one spin's atoms to the other's, which makes the two spins' bands the same at every k-point. None of the orders that were searched is one.", "The remaining notes are on the crystal's structure and ground state.", "In its magnetic order, a distortion strains the crystal by up to 0.4% and shifts atoms by up to 0.03 Å, which is averaged out in the structure that is given.", "Beside the open 4f shell of trivalent Ce, the gap in r²SCAN usually opens at the 4f levels, and one of this size was typically a third of HSE06's in our tests."]}}